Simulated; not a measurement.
{"formula": "TaS2", "space_group": "R-3m", "property": "orbital make-up of the electronic states", "method": {"name": "r²SCAN+rVV10, with Löwdin's projections of the states", "program": "our DFT code", "known_error": "In our tests on 61 crystals, our DFT code and VASP agreed within 0.05 eV on a centre and 1 point on a share nine times in ten, but another choice of orbitals often changes a share by 10 to 60% of itself, and typically moves a centre by 0.1 eV, or by 0.3 for an early metal's d and 0.7 for a metal's p."}, "notes": ["Our DFT code projects the states on free atoms' orbitals, made orthogonal by Löwdin's method, and our own script averages over energy, so counts and shares are approximate.", "A shell's centre is the mean energy of the middle 80% of its filled states, over all its element's atoms, and its marks are the means around their 10% and 90% points. Its count includes its share of the bonds, so a formally empty shell has one too.", "Energies are from the Fermi level, and states are counted down to −17 eV. A shell may have gaps between its marks, so its centre is a mean and needn't be a level. Weight in a distant band can pull a mark far out, and the centre too.", "Densities of states are of both spins, and are converged to about 5%, except beside narrow peaks and in dips. Those at the Fermi level are averaged over about 0.1 eV, so beside a steep edge they take in its tail.", "The rest of the states lies in shells that aren't named, such as most elements' outer s, or in no orbital, as between the atoms. Most metals' empty p shells aren't projected on, so their neighbours' counts and shares take in part of that weight.", "These states are calculated without spin–orbit coupling, which would split Ta 5d."], "values": {"filled_shells": {"Ta 5d": {"electrons_per_atom": 3.8, "centre_eV": null, "lower_mark_eV": null, "upper_mark_eV": -0.5}, "S 3p": {"electrons_per_atom": 4.4, "centre_eV": -4.12, "lower_mark_eV": -6.1, "upper_mark_eV": -2.1}}, "states_at_the_fermi_level_per_eV_per_atom": 0.46, "mean_states_per_eV_per_atom_in_ranges_from_the_fermi_level": {"−1.5 to 0 eV": 0.24, "−0.3 to 0 eV": 0.39, "0 to 0.3 eV": 0.65, "0 to 1.5 eV": 0.48}, "shares_at_the_fermi_level_percent": {"Ta 5d": 70, "S 3p": 25, "the rest": 5}, "states_at_the_fermi_level_per_eV_per_atom_of_its_element": {"Ta 5d": 0.97, "S 3p": 0.17}}, "structure": {"cell": {"a": 3.364, "c": 18.243}, "sites": [["Ta", "3a", 0, 0, 0], ["S", "6c", 0, 0, 0.25]], "relaxed_in": "r²SCAN+rVV10", "starting_structure": "a calculated one from the Materials Project"}, "ground_state": {"method": "r²SCAN+rVV10", "program": "our DFT code", "energy_above_hull_meV_per_atom": 28, "magnetic_order": "none"}, "notes_on_the_results": {"notes": ["Part of Ta 5d lies far down, among the s bands, which pull its lower mark down to −10.8 eV, and can pull its centre too, which comes out at −4.34 eV, so neither is given as a value.", "Within 1.5 eV of the Fermi level the density of states, per eV and atom and averaged over about 0.1 eV, is highest (0.69) at +0.20 eV. It stays above half of that from −0.33 to +0.42 eV. Within 1.5 eV of the Fermi level it is lowest (0.079) at −1.40 eV.", "The remaining notes are on the crystal's structure and ground state.", "The crystal lies 28 meV per atom above another structure of this formula, a measured one (COD 9007815) in space group P6_3/mmc."]}, "run_times": {"this_property": ["Our DFT code, r²SCAN+rVV10 single point with density of states (3 atoms, 12×12×12 k-mesh, 23×23×23 k-mesh for the density of states): 8 s on 16 vCPUs (AMD EPYC)."]}}